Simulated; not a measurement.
{"formula": "C12H13N2O8V", "space_group": "P-1", "property": "relaxed structure and formation energy", "method": {"name": "r²SCAN+rVV10", "program": "dft", "known_error": "On molecular and organic crystals with hydrogen in our tests, none with a Hubbard U, it put 14 formation energies 0.1 eV per atom below their measured enthalpies, and made volumes 5% too small, on average. Its competing phases and elements may have used any of our builds. Put on one zero, their energies agreed within 0.13 meV per atom in nine of ten, but about one magnetic run in fifty ended in another state."}, "notes": ["The hull is built from a list of measured and predicted phases of these elements, in the same method. Most of those were relaxed by a learned potential and then loosely by DFT, which in a few left the potential's cell as it was.", "In our tests the cohesive energies of 22 transition metals missed by 0.4 eV per atom on average, and a compound carries its elements' errors in proportion.", "The formation energy leaves out zero-point energy, which matters with so much hydrogen, and in our tests those of compounds rich in N–H bonds lay 0.06 to 0.19 eV per atom below their measured enthalpies.", "The cohesive energy is relative to free atoms, and not to free molecules.", "An organic compound can lie far above the hull and still keep, since its bonds change only over high barriers.", "The groups are judged by their atoms' distances, and leave out bonds to metals.", "A label such as N1 counts that element's sites, in the structure's order.", "The formation energy is relative to N₂ molecules, H₂ molecules, bcc V, graphite and O₂ molecules.", "Our list of phases has no other structure of this formula, so none was compared.", "In a crystal of molecules, the gap in r²SCAN+rVV10 was typically 35 to 45% narrower than by G₀W₀ in our tests."], "values": {"formation_energy_eV_per_atom": -0.617, "energy_above_hull_meV_per_atom": 180, "cohesive_energy_eV_per_atom": 5.07, "band_gap_eV": 3.31, "gap_is_direct": false, "least_direct_gap_eV": 3.36, "density_g_per_cm3": 1.77, "volume_Å3_per_atom": 9.49, "magnetic_order": "none", "covalent_groups_of_non_metals_per_formula_unit": {"C7H3NO4": 1, "C5H6N": 1, "H2O": 2}, "dimensions_of_bonding": 0, "is_polar": false, "nearest_neighbours_Å": {"H–O": 0.97, "N–H": 1.06, "H–C": 1.08, "C–O": 1.22, "N–C": 1.33, "V–O": 1.61}, "neighbours": {"N1": "2 C at 1.33 Å (122° apart) and 1 V at 2.10 Å", "N2": "1 H at 1.06 Å and 2 C at 1.34 Å (C–N–C 123°)", "H1, H11 and H13": "1 O at 0.97 to 0.98 Å, facing 1 O at 1.80 to 1.90 Å (O–H···O 158 to 163°)", "H2, H3, H4, H5, H8, H9, H10 and H12": "1 C at 1.08 Å", "H6": "1 N at 1.06 Å, facing 1 O at 1.61 Å (N–H···O 168°)", "H7": "1 O at 0.99 Å, facing 1 O at 1.68 Å (O–H···O 174°)", "V": "4 O (1 at 1.61, 1 at 1.63 and 2 at 1.98 Å, the nearest two 110° apart) and 1 N at 2.10 Å", "C1 and C9": "2 O at 1.22 to 1.30 Å (125° apart) and 1 C at 1.50 Å", "C2, C4, C5, C8, C10 and C12": "1 H at 1.08 Å and 2 C at 1.38 to 1.39 Å (C–C–C 118 to 120°)", "C3 and C6": "1 N at 1.33 Å and 2 C at 1.39 to 1.50 Å", "C7 and C11": "1 H at 1.08 Å, 1 N at 1.34 Å and 1 C at 1.38 Å (N–C–C 119 to 120°)", "O1 and O8": "1 V at 1.61 to 1.63 Å", "O2 and O6": "1 C at 1.22 to 1.23 Å", "O3 and O5": "1 C at 1.30 Å and 1 V at 1.98 Å (C–O–V 124°)", "O4 and O7": "2 H at 0.97 to 0.99 Å (105 to 110° apart)"}, "lowest_mixture_of_other_formulas": [{"formula": "(NH4)4(CO3)(HCO3)2·H2O", "space_group": "Fmm2", "share_of_atoms": 0.343, "formation_energy_eV_per_atom": -0.915, "structure_is_from": "the Materials Project"}, {"formula": "C", "share_of_atoms": 0.296}, {"formula": "(NH4)2CO3·H2O", "space_group": "Pnma", "share_of_atoms": 0.157, "formation_energy_eV_per_atom": -0.855, "structure_is_from": "OQMD"}, {"formula": "H2O", "space_group": "R-3", "share_of_atoms": 0.111, "formation_energy_eV_per_atom": -1.067, "structure_is_from": "the Materials Project"}, {"formula": "V3O5(OH)", "space_group": "P2_1/c", "share_of_atoms": 0.093, "formation_energy_eV_per_atom": -2.485, "structure_is_by_analogy": true}], "energy_above_that_mixture_meV_per_atom": 180}, "structure": {"cell": {"a": 6.547, "b": 8.048, "c": 13.607, "alpha": 103.74, "beta": 97.57, "gamma": 96.06}, "sites": [["N", "2i", 0.2079, 0.3808, 0.3766], ["N", "2i", 0.2758, 0.4704, 0.9108], ["H", "2i", 0.0917, 0.0677, 0.8799], ["H", "2i", 0.1493, 0.9504, 0.295], ["H", "2i", 0.2046, -0.015, 0.4843], ["H", "2i", 0.2048, 0.4477, 0.0509], ["H", "2i", 0.2555, 0.2805, 0.6023], ["H", "2i", 0.2527, 0.3337, 0.8858], ["H", "2i", 0.2461, 0.0756, 0.8024], ["H", "2i", 0.2339, 0.7689, 0.1208], ["H", "2i", 0.3181, 0.9585, 0.0061], ["H", "2i", 0.353, 0.5, 0.7731], ["H", "2i", 0.3353, 0.8849, 0.6602], ["H", "2i", 0.39, 0.8244, 0.8314], ["H", "2i", 0.4299, 0.0842, 0.6864], ["V", "2i", 0.2109, 0.5983, 0.3168], ["C", "2i", 0.1568, 0.2375, 0.2034], ["C", "2i", 0.1763, 0.0774, 0.3478], ["C", "2i", 0.1792, 0.2251, 0.3121], ["C", "2i", 0.2049, 0.0975, 0.4534], ["C", "2i", 0.2347, 0.262, 0.5201], ["C", "2i", 0.2361, 0.4026, 0.4777], ["C", "2i", 0.2433, 0.5383, 0.0064], ["C", "2i", 0.2598, 0.7151, 0.0434], ["C", "2i", 0.2723, 0.5913, 0.5313], ["C", "2i", 0.3108, 0.8198, 0.9799], ["C", "2i", 0.3295, 0.5679, 0.8484], ["C", "2i", 0.3491, 0.7455, 0.8821], ["O", "2i", 0.0034, 0.6805, 0.2903], ["O", "2i", 0.1298, 0.1108, 0.13], ["O", "2i", 0.1708, 0.3969, 0.1969], ["O", "2i", 0.2233, 0.1284, 0.8729], ["O", "2i", 0.2604, 0.6886, 0.4679], ["O", "2i", 0.3119, 0.6449, 0.6251], ["O", "2i", 0.3075, 1.0028, 0.6854], ["O", "2i", 0.4114, 0.71, 0.2918]], "relaxed_in": "r²SCAN+rVV10", "before_relaxation": {"source": "a measured one from the Crystallography Open Database", "space_group": "P-1", "cell": {"a": 6.744, "b": 8.14, "c": 13.797, "alpha": 103.9, "beta": 97.54, "gamma": 95.47}, "sites": [["N", "2i", 0.2132, 0.3831, 0.3781], ["N", "2i", 0.2662, 0.4698, 0.915], ["H", "2i", 0.095, 0.085, 0.879], ["H", "2i", 0.1561, 0.9726, 0.3048], ["H", "2i", 0.1963, 0.0067, 0.4809], ["H", "2i", 0.2119, 0.4679, 0.0534], ["H", "2i", 0.245, 0.283, 0.5912], ["H", "2i", 0.2485, 0.3579, 0.8924], ["H", "2i", 0.249, 0.081, 0.8235], ["H", "2i", 0.2516, 0.7642, 0.115], ["H", "2i", 0.3241, 0.9351, 0.0066], ["H", "2i", 0.3314, 0.5111, 0.7851], ["H", "2i", 0.34, 0.895, 0.68], ["H", "2i", 0.3763, 0.808, 0.8426], ["H", "2i", 0.419, 0.063, 0.687], ["V", "2i", 0.2221, 0.597, 0.3188], ["C", "2i", 0.1662, 0.2399, 0.2068], ["C", "2i", 0.1767, 0.0831, 0.3501], ["C", "2i", 0.1841, 0.2283, 0.3146], ["C", "2i", 0.2002, 0.1041, 0.4543], ["C", "2i", 0.2297, 0.2673, 0.52], ["C", "2i", 0.2357, 0.4051, 0.4781], ["C", "2i", 0.2437, 0.5393, 0.0108], ["C", "2i", 0.2667, 0.7137, 0.0472], ["C", "2i", 0.2693, 0.5931, 0.5309], ["C", "2i", 0.3121, 0.8143, 0.9835], ["C", "2i", 0.3147, 0.5645, 0.8523], ["C", "2i", 0.34, 0.7392, 0.8858], ["O", "2i", 0.0225, 0.6812, 0.2903], ["O", "2i", 0.1371, 0.1129, 0.1353], ["O", "2i", 0.1852, 0.3962, 0.1993], ["O", "2i", 0.2095, 0.1309, 0.8772], ["O", "2i", 0.265, 0.6895, 0.4689], ["O", "2i", 0.3, 0.6435, 0.6233], ["O", "2i", 0.333, 0.9984, 0.7022], ["O", "2i", 0.4179, 0.7049, 0.2948]]}}, "measured": ["Measured at 150 K: a = 6.744 Å, b = 8.140 Å, c = 13.797 Å, α = 103.90°, β = 97.54° and γ = 95.47° (New J. Chem., 2015; COD 7054739). The relaxed volume is 5.4% smaller. In the measured cell, the relaxed fractional coordinates put every atom within 0.29 Å of its measured place."], "notes_on_the_results": {"notes": ["DFT reaches this structure both by itself and after a learned potential has taken the relaxation's first steps. No distortion of lower symmetry was looked for, except any that an order of spins or orbitals brings, so the crystal may be unstable against one.", "Its volume ends 5% smaller than in the measured structure from which it began. The calculation leaves out thermal and zero-point expansion.", "The strongest bonds, judged by their lengths, form separate VC₇O₆NH₃, C₅H₆N and H₂O groups, and the shortest contact between those is H–O at 1.61 Å. Between atoms other than H it is N–O at 2.65 Å.", "No moments survive from a start with parallel spins.", "The band gap is indirect, from the zone-boundary point k = (0.5, 0, 0) to Γ. The least direct gap lies at the zone-boundary point k = (0, 0, 0.5). Here k is in the reciprocal axes of the conventional cell."]}, "run_times": {"relaxation_and_ground_state": ["The learned potential PET-OMat, first guess at the structure, which DFT may not use (72 atoms): 56 s on 4 vCPUs (AMD EPYC).", "r²SCAN+rVV10 single point, 2 runs (72 atoms, 18 k-points, spin-polarised): 22 to 27 s each on 16 vCPUs (Intel Xeon).", "r²SCAN+rVV10 relaxation, 4 runs (72 atoms): from 22 s (18 k-points, 2 steps) to 67 s (72 k-points, 2 steps) on 16 vCPUs, summing to 2.6 min.", "r²SCAN+rVV10 single point with band energies, 2 runs (72 atoms, 18 k-points): 20 s (bands at 51 k-points) and 88 s (bands at 109 k-points) on 16 vCPUs.", "Together these used 88 vCPU-minutes."]}}